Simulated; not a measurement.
{"formula": "AuZn8Ga2", "space_group": "C2/m", "property": "relaxed structure and formation energy", "method": {"name": "r²SCAN", "program": "dft", "known_error": "On alloys and other crystals with few anions or none in our tests, it missed measured formation enthalpies by 0.05 eV per atom and volumes by 1.5% on average. Its competing phases and elements may have used any of our builds. Put on one zero, their energies agreed within 0.13 meV per atom in nine of ten, but about one magnetic run in fifty ended in another state."}, "notes": ["DFT took every step of the relaxation. No distortion of lower symmetry was looked for, except any that an order of spins or orbitals brings, so the crystal may be unstable against one.", "The values with spin–orbit coupling rest on a further run, with no atom moved. All the others leave it out.", "The hull is built from a list of measured and predicted phases of these elements, in the same method. Most of those were relaxed by a learned potential and then loosely by DFT, which in a few left the potential's cell as it was.", "In our tests the cohesive energies of 22 transition metals missed by 0.4 eV per atom on average, and a compound carries its elements' errors in proportion.", "The states at the Fermi level are averaged over about 0.1 eV.", "A label such as Zn1 counts that element's sites, in the structure's order.", "The formation energy is relative to fcc Au, hcp Zn and α-Ga.", "Our list of phases has no other structure of this formula, so none was compared."], "caution": "Some of these results are doubtful; see the notes after them.", "structure": {"cell": {"a": 17.158, "b": 4.489, "c": 4.787, "beta": 106.08}, "sites": [["Au", "2a", 0, 0, 0], ["Zn", "4i", 0.0837, 0, 0.6117], ["Zn", "4i", 0.1575, 0, 0.1894], ["Zn", "4i", 0.2495, 0, 0.8438], ["Zn", "4i", 0.4766, 0, 0.7224], ["Ga", "4i", 0.3239, 0, 0.4362]], "relaxed_in": "r²SCAN", "before_relaxation": {"source": "a calculated one from the Alexandria database", "space_group": "C2/m", "cell": {"a": 17.523, "b": 4.118, "c": 5.462, "beta": 106.94}, "sites": [["Au", "2a", 0, 0, 0], ["Zn", "4i", 0.1058, 0, 0.7541], ["Zn", "4i", 0.1454, 0, 0.3087], ["Zn", "4i", 0.293, 0, 0.8706], ["Zn", "4i", 0.4688, 0, 0.6853], ["Ga", "4i", 0.3088, 0, 0.3634]]}}, "values": {"formation_energy_eV_per_atom": -0.007, "energy_above_hull_meV_per_atom": 58, "cohesive_energy_eV_per_atom": 1.9, "band_gap_eV": 0.0, "states_at_fermi_level_per_eV_per_atom": 0.25, "unenhanced_sommerfeld_coefficient_mJ_per_K2_per_mol_of_atoms": 0.6, "density_g_per_cm3": 8.06, "volume_Å3_per_atom": 16.1, "magnetic_order": "none", "formation_energy_with_spin_orbit_eV_per_atom": -0.014, "band_gap_with_spin_orbit_eV": 0.0, "states_at_fermi_level_with_spin_orbit_per_eV_per_atom": 0.25, "dimensions_of_bonding": 3, "is_polar": false, "nearest_neighbours_Å": {"Zn–Zn": 2.47, "Au–Zn": 2.58, "Zn–Ga": 2.6}, "neighbours": {"Au": "10 Zn at 2.58 to 2.88 Å", "Zn1": "2 Au at 2.64 and 2.88 Å, 8 Zn at 2.67 to 3.04 Å and 2 Ga at 2.79 Å", "Zn2": "6 Zn at 2.58 to 3.09 Å, 1 Au at 2.60 Å and 3 Ga (1 at 2.77 and 2 at 2.83 Å)", "Zn3": "7 Zn at 2.58 to 3.09 Å and 4 Ga (1 at 2.61, 2 at 2.74 and 1 at 2.77 Å)", "Zn4": "6 Zn at 2.47 to 3.04 Å, 2 Au at 2.58 Å and 1 Ga at 2.60 Å", "Ga": "10 Zn at 2.60 to 2.83 Å"}, "shortest_distances_of_other_pairs_Å": {"Ga–Ga": 3.56}, "lowest_mixture_of_other_formulas": [{"formula": "Zn", "share_of_atoms": 0.455}, {"formula": "AuZn3", "space_group": "Pm-3n", "share_of_atoms": 0.364, "formation_energy_eV_per_atom": -0.18, "structure_is_from": "the Materials Project"}, {"formula": "Ga", "share_of_atoms": 0.182}], "energy_above_that_mixture_meV_per_atom": 58, "lower_form_from_a_second_start": {"space_group": "C2/m", "cell": {"a": 16.861, "b": 4.565, "c": 4.661, "beta": 106.02}, "sites": [["Au", "2a", 0, 0, 0], ["Zn", "4i", 0.0814, 0, 0.5992], ["Zn", "4i", 0.1659, 0, 0.2211], ["Zn", "4i", 0.2518, 0, 0.8393], ["Zn", "4i", 0.5697, 0, 0.9125], ["Ga", "4i", 0.3385, 0, 0.4543]]}}, "notes_on_the_results": {"notes": ["The crystal's relaxation moved far from the starting structure.", "Started from a learned potential's guess instead, DFT relaxes the crystal into another form, with space group C2/m and 15.68 Å³ per atom, which is 25 meV per atom lower, and which the energy above the hull doesn't count.", "Neighbours in that form: Au has 10 Zn at 2.61 to 2.75 Å. Zn1 has 6 Zn at 2.55 to 2.86 Å, 2 Au at 2.61 and 2.75 Å and 2 Ga at 2.70 Å. Zn2 has 8 Zn at 2.55 to 2.94 Å, 1 Au at 2.70 Å and 3 Ga (2 at 2.75 and 1 at 2.81 Å) [anticuboctahedron]. Zn3 has 8 Zn at 2.59 to 2.91 Å and 4 Ga (1 at 2.61, 1 at 2.84 and 2 at 2.87 Å) [anticuboctahedron]. Zn4 has 2 Ga at 2.60 and 2.93 Å, 2 Au at 2.65 Å and 6 Zn at 2.69 to 2.94 Å. Ga has 11 Zn at 2.60 to 2.93 Å. The shortest Ga–Ga distance is 3.87 Å and Au–Ga 3.91 Å.", "The other values and the later notes are of the crystal, and not of that form.", "No lower state came from starting with parallel spins."]}, "run_times": {"relaxation_and_ground_state": ["The learned potential PET-MAD, first guess at the structure, which DFT may not use (11 atoms): 14 s on 4 vCPUs (Intel Xeon).", "r²SCAN single point, 4 runs (11 atoms): from 12 s (224 k-points, light settings) to 15 s (64 k-points, spin-polarised) on 4 vCPUs, summing to 52 s.", "r²SCAN single point, 6 runs (11 atoms): from 7 s (224 k-points, spin-polarised, light settings) to 18 s (504 k-points) on 16 vCPUs, summing to 60 s.", "r²SCAN relaxation, 7 runs (11 atoms): from 7 s (100 k-points, 5 steps) to 29 s (243 k-points, 10 steps) on 16 vCPUs, summing to 2.4 min.", "r²SCAN single point with band energies (11 atoms, 243 k-points, bands at 338 k-points): 12 s on 16 vCPUs (AMD EPYC).", "r²SCAN single point with density of states (11 atoms, 120 k-points, 960-point k-mesh for the density of states): 10 s on 16 vCPUs (AMD EPYC).", "r²SCAN+SOC single point with density of states (11 atoms, 120 k-points, 960-point k-mesh for the density of states): 47 s on 16 vCPUs (AMD EPYC).", "Together these used 78 vCPU-minutes."]}}